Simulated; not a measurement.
{"material": "amorphous Hf₅₃Al₃₄Sr₁₃ oxynitride with 46% N", "family": "amorphous high-κ oxides", "design": {"base": "Hf", "second": "Al", "second_percent": 34, "third": "Sr", "third_percent": 13, "fourth": null, "fourth_percent": 0, "nitrogen": 46}, "nominal_atomic_percent": {"Al": 14.27, "Hf": 22.25, "N": 26.69, "O": 31.33, "Sr": 5.46}, "method": "The learned potential PET-MAD-S 1.6 cooled 6 melts of about 98 atoms (starting temperature 4300 to 4500 K) at 94 to 99 K/ps, with its pressure corrected to DFT's, to 45% of their starting temperature, and then to 300 K in a few ps. r²SCAN+rVV10 then relaxed each glass's atoms and volume at 0 K. Springs kept the hot anions from pairing. So fast a quench leaves more disorder than a real glass has, and the composition may really crystallise or unmix. VASP then calculated the cells in r²SCAN+rVV10 at one k-point, without spin. A learned potential proposes how the ions follow a strain or a field, and directions in which it slides are pinned. That can leave one cell's modulus a fifth too high. The moduli are Voigt's averages, an upper bound. Neighbours are counted within 1.32 times the cation's usual distance to its three nearest anions, and their means are over the cations. The mean bond length averages each kind of bond's median. The formation energy is from the elements' crystals and molecules, with no correction. The electrons' responses are plain r²SCAN's. The spectrum is of independent electrons on a finer mesh, with the empty bands raised by HSE06's shift. Tauc's line is fitted where α is 30,000 to 200,000 per cm, and no gap is given where it ends well below the cells' lowest transitions. The index is at 633 nm, from ε∞ in a finite field, with that spectrum's dispersion.", "check_against_measurements": {"summary": "Against measurements on dense films and bulk glasses of oxides and oxynitrides, this method's mean error, and its root-mean-square error in a change, were: density 1% low and 5% (45 cases); Young's modulus 18% low and 21% (29 cases); index 1% high and 3% (34 cases); dielectric constant κ 3% low and 37% (76 cases); Tauc gap 13% low and 23% (31 cases, and 1 with no value). Over amorphous materials of all sorts, they were 1% high and 2% for 50 bond lengths, and 1% high and 13% for 53 coordination numbers. No formation energy or thermal conductivity was compared.", "properties": {"density": {"bar": "met", "least_change_taken_as_resolved": "12%"}, "Young's modulus": {"bar": "missed, with an error in a change of 21% (23% among films), against a bar of 11% and 64% for predicting no change", "least_change_taken_as_resolved": "26%"}, "refractive index": {"bar": "missed, with an error in a change of 4.1% among films, against a bar of 3.5% and 19% for predicting no change", "least_change_taken_as_resolved": "7%"}, "dielectric constant κ": {"bar": "missed, with an error in a change of 37% (45% among films), against a bar of 15% and 90% for predicting no change", "least_change_taken_as_resolved": "57%"}, "Tauc gap": {"bar": "missed, with an error in a change of 23%, against a bar of 9% and 39% for predicting no change", "least_change_taken_as_resolved": "26%"}, "mean bond length": {"bar": "missed, with an error in a change of 2.7% among films, against a bar of 2% and 22% for predicting no change", "least_change_taken_as_resolved": "4%"}, "mean coordination number": {"bar": "missed, with an error in a change of 13% (15% among films), against a bar of 10% and 69% for predicting no change", "least_change_taken_as_resolved": "17%"}}}, "density_g_per_cm3": {"mean": 7.092, "standard_error": 0.084, "cells": 6}, "youngs_modulus_gpa": {"mean": 138.002, "standard_error": 6.751, "cells": 6}, "refractive_index": {"mean": 2.177, "standard_error": 0.015, "cells": 4}, "static_dielectric_constant": {"mean": 15.496, "standard_error": 0.814, "cells": 4}, "tauc_gap_ev": {"mean": 3.53, "standard_error": 0.091, "cells": 4}, "mean_coordination": {"mean": 5.26, "standard_error": 0.06, "cells": 6}, "mean_bond_length_angstrom": {"mean": 2.131, "standard_error": 0.005, "cells": 6}, "formation_energy_ev_per_atom": {"mean": -2.548, "standard_error": 0.008, "cells": 6}, "neighbours": {"Al": {"N": {"number": 2.036, "median_distance_angstrom": 1.866}, "O": {"number": 2.048, "median_distance_angstrom": 1.805}}, "Hf": {"N": {"number": 2.946, "median_distance_angstrom": 2.122}, "O": {"number": 2.669, "median_distance_angstrom": 2.124}}, "N": {"Al": {"number": 1.096, "median_distance_angstrom": 1.866}, "Hf": {"number": 2.455, "median_distance_angstrom": 2.122}, "Sr": {"number": 0.442, "median_distance_angstrom": 2.68}}, "O": {"Al": {"number": 0.935, "median_distance_angstrom": 1.805}, "Hf": {"number": 1.886, "median_distance_angstrom": 2.124}, "Sr": {"number": 0.826, "median_distance_angstrom": 2.584}}, "Sr": {"N": {"number": 2.156, "median_distance_angstrom": 2.68}, "O": {"number": 4.75, "median_distance_angstrom": 2.584}}}, "spectrum": {"note": "Near and below the gap it includes the defect states that so fast a quench leaves.", "photon_energy_ev": [2.5, 3.0, 3.5, 4.0, 4.5, 5.0, 5.5, 6.0, 6.5], "epsilon_2": [0.0, 0.0, 0.018, 0.266, 1.127, 2.09, 3.174, 3.851, 4.401]}, "notes_on_the_results": {"remarks": ["HSE06's highest filled and lowest empty levels at Γ, which may be a defect's, lie 3.72, 3.52, 3.48, 3.47 eV apart in the cells. It puts the six levels on each side of the gap 0.82 eV further apart, on average, than r²SCAN does.", "Tauc's line is fitted to the cells' mean r²SCAN spectrum of independent electrons, raised by that much, where α is 30,000 to 200,000 cm⁻¹. α first reaches 10,000 cm⁻¹ at 3.75 eV and 100,000 cm⁻¹ at 4.55 eV.", "The cells' own indices are 2.170, 2.141, 2.184, 2.215, and those cells' mean density is 7.026 g/cm³."]}, "run_times": ["melt and quench on the learned potential PET-MAD-S 1.6 (with VASP's single points, to correct its pressure), 6 runs (97 to 98 atoms): 6,287 to 7,925 s each on 4 vCPUs (AMD EPYC).", "r²SCAN+rVV10 relaxation in VASP, 6 runs (97 to 98 atoms): 258 to 473 s each on 16 vCPUs (AMD EPYC, Intel Xeon).", "r²SCAN response to a field in VASP, 4 runs (97 to 98 atoms): 763 to 1,381 s each on 16 vCPUs (AMD EPYC).", "r²SCAN+rVV10 force constants in VASP, 4 runs (97 to 98 atoms): 542 to 1,063 s each on 16 vCPUs (AMD EPYC, Intel Xeon).", "r²SCAN+rVV10 elastic constants in VASP, 6 runs (97 to 98 atoms): 796 to 1,650 s each on 16 vCPUs (AMD EPYC, Intel Xeon).", "HSE06 levels in VASP, 4 runs (97 to 98 atoms): 95 to 264 s each on 16 vCPUs (AMD EPYC, Intel Xeon).", "r²SCAN optical spectrum in VASP, 4 runs (97 to 98 atoms): 321 to 534 s each on 16 vCPUs (AMD EPYC)."]}